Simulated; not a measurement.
{"formula": "Li4Tl3Pb", "space_group": "I4/mmm", "property": "orbital make-up of the electronic states", "method": {"name": "r²SCAN, with Löwdin's projections of the states", "program": "our DFT code", "known_error": "In our tests on 61 crystals, our DFT code and VASP agreed within 0.05 eV on a centre and 1 point on a share nine times in ten, but another choice of orbitals often changes a share by 10 to 60% of itself, and typically moves a centre by 0.1 eV, or by 0.3 for an early metal's d and 0.7 for a metal's p."}, "notes": ["Our DFT code projects the states on free atoms' orbitals, made orthogonal by Löwdin's method, and our own script averages over energy, so counts and shares are approximate.", "A shell's centre is the mean energy of the middle 80% of its filled states, over all its element's atoms, and its marks are the means around their 10% and 90% points. Its count includes its share of the bonds, so a formally empty shell has one too.", "Energies are from the Fermi level, and states are counted down to −17 eV. A shell may have gaps between its marks, so its centre is a mean and needn't be a level. Weight in a distant band can pull a mark far out, and the centre too.", "Densities of states are of both spins, and are converged to about 5%, except beside narrow peaks and in dips. Those at the Fermi level are averaged over about 0.1 eV, so beside a steep edge they take in its tail.", "The rest of the states lies in shells that aren't named, such as most elements' outer s, or in no orbital, as between the atoms. Most metals' empty p shells aren't projected on, so their neighbours' counts and shares take in part of that weight.", "These states are calculated without spin–orbit coupling, which would split Pb 6p and Tl 6p."], "structure": {"cell": {"a": 5.006, "c": 13.421}, "sites": [["Li", "8g", 0, 0.5, 0.126], ["Tl", "2a", 0, 0, 0], ["Tl", "4e", 0, 0, 0.2505], ["Pb", "2b", 0, 0, 0.5]], "relaxed_in": "r²SCAN", "starting_structure": "a calculated one from the Alexandria database"}, "values": {"filled_shells": {"Tl 6s": {"electrons_per_atom": 1.5, "centre_eV": -6.39, "lower_mark_eV": -8.3, "upper_mark_eV": -2.7}, "Tl 6p": {"electrons_per_atom": 2.2, "centre_eV": -2.23, "lower_mark_eV": -7.2, "upper_mark_eV": -0.4}, "Pb 6s": {"electrons_per_atom": 1.6, "centre_eV": -8.44, "lower_mark_eV": -9.8, "upper_mark_eV": -4.2}, "Pb 6p": {"electrons_per_atom": 3.0, "centre_eV": -2.02, "lower_mark_eV": -5.8, "upper_mark_eV": -0.4}}, "states_at_the_fermi_level_per_eV_per_atom": 0.3, "mean_states_per_eV_per_atom_in_ranges_from_the_fermi_level": {"−1.5 to 0 eV": 0.36, "−0.3 to 0 eV": 0.36, "0 to 0.3 eV": 0.28, "0 to 1.5 eV": 0.31}, "shares_at_the_fermi_level_percent": {"Tl 6p": 60, "Pb 6p": 22, "Tl 6s": 10, "Pb 6s": 2, "the rest": 6}, "states_at_the_fermi_level_per_eV_per_atom_of_its_element": {"Tl 6s": 0.081, "Tl 6p": 0.48, "Pb 6s": 0.05, "Pb 6p": 0.52}}, "ground_state": {"method": "r²SCAN", "program": "our DFT code", "energy_above_hull_meV_per_atom": 3, "magnetic_order": "none"}, "notes_on_the_results": {"notes": ["Within 1.5 eV of the Fermi level the density of states, per eV and atom and averaged over about 0.1 eV, is highest (0.39) at −1.40 eV. Within 1.5 eV of the Fermi level it is lowest (0.26) at +1.05 eV.", "The remaining notes are on the crystal's structure and ground state.", "Spin–orbit coupling takes the ground state's density of states at the Fermi level from 0.30 to 0.22 per eV per atom."]}, "run_times": {"this_property": ["Our DFT code, r²SCAN single point with density of states (8 atoms, 8×8×8 k-mesh, 14×14×14 k-mesh for the density of states): 16 s on 16 vCPUs (Intel Xeon)."]}}